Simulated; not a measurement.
{"formula": "Sr4Zn3Si", "space_group": "Pmm2", "property": "electric field gradients and quadrupole couplings", "method": {"name": "r²SCAN", "program": "dft", "known_error": "In our tests on 74 crystals, 83 quadrupole couplings of various elements lay typically 10% from the measured ones, and within 25% four times in five, though small ones can be far off."}, "notes": ["The gradients are for atoms at rest. Vzz is the tensor's principal value of largest size. A coupling is the size of eQVzz/h, for the isotope's tabulated quadrupole moment Q (Stone, IAEA, INDC(NDS)-0833, 2021). A site's number counts its element's sites in the structure's order."], "caution": "Some of these results are doubtful; see the notes after them.", "structure": {"cell": {"a": 4.406, "b": 4.677, "c": 11.894}, "sites": [["Sr", "1a", 0, 0, 0], ["Sr", "1b", 0, 0.5, 0.4958], ["Sr", "1c", 0.5, 0, 0.2712], ["Sr", "1d", 0.5, 0.5, 0.7915], ["Zn", "1a", 0, 0, 0.6975], ["Zn", "1b", 0, 0.5, 0.1884], ["Zn", "1c", 0.5, 0, 0.5913], ["Si", "1d", 0.5, 0.5, 0.0732]], "relaxed_in": "r²SCAN", "starting_structure": "a calculated one from the Alexandria database"}, "values": {"sites": {"Sr1": {"Vzz_1e21_V_per_m2": 5.75, "asymmetry": 0.09, "isotope": "87Sr", "quadrupole_coupling_size_MHz": 42.4, "highest_NQR_line_MHz": 7.06}, "Sr2": {"Vzz_1e21_V_per_m2": 2.31, "asymmetry": 0.18, "isotope": "87Sr", "quadrupole_coupling_size_MHz": 17.1, "highest_NQR_line_MHz": 2.84}, "Sr3": {"Vzz_1e21_V_per_m2": 0.84, "asymmetry": 0.57, "isotope": "87Sr", "quadrupole_coupling_size_MHz": 6.17, "highest_NQR_line_MHz": 1.0}, "Sr4": {"Vzz_1e21_V_per_m2": 2.69, "asymmetry": 0.66, "isotope": "87Sr", "quadrupole_coupling_size_MHz": 19.8, "highest_NQR_line_MHz": 3.19}, "Zn1": {"Vzz_1e21_V_per_m2": 3.71, "asymmetry": 0.74, "Vzz_axis": "along b", "isotope": "67Zn", "quadrupole_coupling_size_MHz": 10.9, "highest_NQR_line_MHz": 3.02}, "Zn2": {"Vzz_1e21_V_per_m2": 6.19, "asymmetry": 0.63, "Vzz_axis": "along b", "isotope": "67Zn", "quadrupole_coupling_size_MHz": 18.3, "highest_NQR_line_MHz": 5.14}, "Zn3": {"Vzz_1e21_V_per_m2": 3.71, "asymmetry": 0.98, "isotope": "67Zn", "quadrupole_coupling_size_MHz": 10.9, "highest_NQR_line_MHz": 2.9}, "Si": {"Vzz_1e21_V_per_m2": -1.91, "asymmetry": 0.17}}}, "ground_state": {"method": "r²SCAN", "program": "dft", "energy_above_hull_meV_per_atom": 35, "magnetic_order": "none"}, "notes_on_the_results": {"notes": ["At Sr1, Sr2, Sr3, Sr4 and Si, a coarser mesh of k-points may change the gradient by up to a quarter, or by 0.04 × 10²¹ V/m² where it is small.", "Where the asymmetry is near 1, Vzz's sign and axis say little."]}, "run_times": {"this_property": ["r²SCAN single point with electric field gradients, 2 runs (8 atoms): 21 s (792 k-points) and 36 s (1,560 k-points) on 16 vCPUs (AMD EPYC)."]}}